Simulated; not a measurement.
{"formula": "Ti2MnPdPt2Al2", "space_group": "P-4m2", "property": "a calculation that gave no result", "of": {"calculation": "magnetocrystalline anisotropy", "settings": {"functional": "r2SCAN", "self-consistent": false}}, "method": {"name": "magnetocrystalline anisotropy, for the crystal as relaxed in r²SCAN", "program": "dft"}, "notes": ["The remaining notes are on the crystal's structure and ground state.", "r²SCAN can give a metal moments that are too large, or that the real one lacks, and can choose the wrong order."], "structure": {"cell": {"a": 4.368, "c": 6.194}, "sites": [["Ti", "2g", 0, 0.5, 0.2455], ["Mn", "1a", 0, 0, 0], ["Pd", "1c", 0.5, 0.5, 0.5], ["Pt", "1b", 0.5, 0.5, 0], ["Pt", "1d", 0, 0, 0.5], ["Al", "2g", 0, 0.5, 0.748]], "relaxed_in": "r²SCAN", "starting_structure": "a calculated one from the Open Quantum Materials Database"}, "ground_state": {"method": "r²SCAN", "program": "dft", "energy_above_hull_meV_per_atom": 47, "magnetic_order": "antiferromagnetic"}, "notes_on_the_results": {"notes": ["The anisotropy is not settled, since in r²SCAN the moments shrink to 1.03 μB or less, from 3.27 in the ground state."]}, "run_times": {"this_calculation": ["r²SCAN single point with force-theorem magnetic anisotropy (16 atoms, 216 k-points, spin-polarised): 1.7 min on 16 vCPUs (AMD EPYC)."]}}